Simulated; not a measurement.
{"formula": "CoPtSbO6", "space_group": "P4_2nm", "property": "orbital make-up of the electronic states", "method": {"name": "r²SCAN+U (U = 2.3 eV on Co), with Löwdin's projections of the states", "program": "our DFT code", "known_error": "In our tests on eleven compounds of Cr to Ni, VASP's U, which acts on other orbitals than our DFT code's, gave the d states 1 to 9 points more of the valence edge, in one made the lowest empty state another band's, and moved the d states' centre up by up to 0.4 eV and the anion's p down by up to 0.6 in the five where those were compared, while another choice of orbitals often changes a share by 10 to 60% of itself."}, "notes": ["Our DFT code projects the states on free atoms' orbitals, made orthogonal by Löwdin's method, and our own script averages over energy, so counts and shares are approximate.", "A shell's centre is the mean energy of the middle 80% of its filled states, over all its element's atoms, and its marks are the means around their 10% and 90% points. Its count includes its share of the bonds, so a formally empty shell has one too.", "What a shell has below the lowest energy that is counted, as in the 2s bands of N, O and F, is left out, so its count can be short.", "Energies are from the valence-band top, and states are counted down to −12 eV, or −17 for Sb 5s. A shell may have gaps between its marks, so its centre is a mean and needn't be a level. Weight in a distant band can pull a mark far out, and the centre too.", "The U lowers the filled states of the shell that it acts on and raises the empty ones, so these figures depend on its size.", "The shares of the highest filled and the lowest empty state are means over any states that are degenerate with them. Those within 0.3 eV can differ, since a flatter band nearby can outweigh that state.", "The rest of the states lies in shells that aren't named, such as most elements' outer s, or in no orbital, as between the atoms. Most metals' empty p shells aren't projected on, so their neighbours' counts and shares take in part of that weight.", "These states are calculated without spin–orbit coupling, which would split Pt 5d and Sb 5p.", "The remaining notes are on the crystal's structure and ground state.", "In our tests on oxides, the gap in r²SCAN with a U missed measured ones by 0.5 eV on average, and was about as often too wide as too narrow.", "r²SCAN+U can choose the wrong magnetic order, or give one to a crystal that really has none."], "caution": "The crystal's structure or ground state is in some doubt; see the notes after the results.", "values": {"filled_shells": {"Co 3d": {"electrons_per_atom": 6.8, "centre_eV": -5.11, "lower_mark_eV": -7.5, "upper_mark_eV": -1.7}, "Pt 5d": {"electrons_per_atom": 7.5, "centre_eV": -3.81, "lower_mark_eV": -7.2, "upper_mark_eV": -0.5}, "Sb 5s": {"electrons_per_atom": 0.7, "centre_eV": -8.94, "lower_mark_eV": -9.8, "upper_mark_eV": -4.1}, "Sb 5p": {"electrons_per_atom": 1.0, "centre_eV": -5.72, "lower_mark_eV": -7.7, "upper_mark_eV": -2.4}, "O 2p": {"electrons_per_atom": 5.0, "centre_eV": -3.77, "lower_mark_eV": -7.3, "upper_mark_eV": -1.1}}, "shares_within_0.3_eV_of_the_valence_band_top_percent": {"O 2p": 60, "Pt 5d": 35, "Co 3d": 3, "the rest": 2}, "shares_within_0.3_eV_of_the_conduction_band_bottom_percent": {"Co 3d": 77, "O 2p": 18, "Pt 5d": 4, "the rest": 1}, "shares_of_the_highest_filled_state_percent": {"O 2p": 64, "Pt 5d": 33, "Co 3d": 2, "the rest": 1}, "shares_of_the_lowest_empty_state_percent": {"Co 3d": 78, "O 2p": 16, "Pt 5d": 4, "Sb 5p": 1, "the rest": 1}}, "structure": {"cell": {"a": 4.573, "c": 9.337}, "sites": [["Co", "2a", 0, 0, 0], ["Pt", "2a", 0, 0, 0.335], ["Sb", "2a", 0, 0, 0.6698], ["O", "4c", 0.1917, 0.1917, 0.1668], ["O", "4c", 0.1927, 0.1927, 0.8354], ["O", "4c", 0.1945, 0.1945, 0.503]], "relaxed_in": "r²SCAN+U (U = 2.3 eV on Co)", "starting_structure": "a guess, made by putting other elements into another crystal's structure, and relaxing or resizing it with learned potentials"}, "ground_state": {"method": "r²SCAN+U", "program": "our DFT code", "energy_above_hull_meV_per_atom": 12, "magnetic_order": "antiferromagnetic", "kind_of_order_is_decided_in_this_method": false}, "notes_on_the_results": {"notes": ["The remaining notes are on the crystal's structure and ground state.", "The electrons with a U may settle in several states, and this is the lowest that a search found in this cell."]}, "run_times": {"this_property": ["Our DFT code, r²SCAN+U single point with density of states (36 atoms, 84 k-points, 432-point k-mesh for the density of states, spin-polarised): 8.7 min on 16 vCPUs (AMD EPYC)."]}}